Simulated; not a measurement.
{"formula": "CeCo4B", "space_group": "P6/mmm", "property": "magnetic moments under pressure", "method": {"name": "r²SCAN, from cells of slightly less and more volume with the shape and atoms relaxed, at 0 K", "program": "dft", "known_error": "In our tests of r²SCAN on three strongly magnetic metals, the net moment's fall with pressure was within 12% of the measured one in two of them, but three times too small in YFe₂, and in 29 crystals whose d ln m/d ln V was 1 or more, another meta-GGA found no magnetic order in half, and typically differed by a factor of two in the rest."}, "notes": ["The remaining notes are on the crystal's structure and ground state.", "r²SCAN leaves the 4f electron of trivalent Ce at the Fermi level, which can make an insulator a metal. A partly filled 4f shell has several states in r²SCAN, and a calculation can end in one that is up to 0.1 eV per atom above the lowest. r²SCAN puts the magnetic metals Cr, Fe and Co too low in energy beside many of their compounds, so one that has been made can seem unstable, most of all where that element is among its competing phases.", "r²SCAN can give a metal moments that are too large, or that the real one lacks, and can choose the wrong order."], "caution": "Some of these results are doubtful; see the notes after them.", "values": {"log_moment_slope_with_log_volume": 1.75, "hydrostatic_bulk_modulus_GPa": 165}, "structure": {"cell": {"a": 5.045, "c": 6.731}, "sites": [["Ce", "1a", 0, 0, 0], ["Ce", "1b", 0, 0, 0.5], ["Co", "2c", "1/3", "2/3", 0], ["Co", "6i", 0.5, 0, 0.2895], ["B", "2d", "1/3", "2/3", 0.5]], "relaxed_in": "r²SCAN", "starting_structure": "a measured one from the Crystallography Open Database"}, "ground_state": {"method": "r²SCAN", "program": "dft", "energy_above_hull_meV_per_atom": 40, "magnetic_order": "ferrimagnetic"}, "notes_on_the_results": {"notes": ["With 2% less and more volume (steps of 0.02 in ln V), and the shape and atoms relaxed, in the same magnetic order, the pressure changes by +3.46 and −3.13 GPa, which is a bulk modulus of 165 GPa. Each 1% of volume changes a by 0.36% and c by 0.27%.", "The integral of the spin density's size, which is 1.10 μB per atom, changes by −3.43% when squeezed and by +3.57% when stretched, so d ln m/d ln V is 1.75. The net moment changes by −0.064 and +0.070 μB per formula unit.", "Its elastic constants didn't settle whether the structure is mechanically stable, and these results are for it with its symmetry kept."]}, "run_times": {"this_property": ["r²SCAN relaxation in a fixed cell, 5 runs (12 atoms, 800 k-points, spin-polarised): from 54 s (1 step) to 1.8 min (3 steps) on 16 vCPUs (AMD EPYC), summing to 6.1 min."]}}